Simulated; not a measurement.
{"step": "CHNH* → CH* + NH*", "face": "Ni₂Al₃(10-11)", "about": "Part of a network of reactions for the thermal atomic layer deposition of Ni2Al3 on itself. The slab was cut from the crystal at rev-vdW-DF2's lattice (a = 4.023, c = 4.895 Å), and is 8.5 Å thick, with its lowest 56% of atoms held and Al outermost. In rev-vdW-DF2 it had the lowest surface energy of 27 endings of 9 low-index faces that aren't polar, each in its smallest cell, at chemical potentials midway between those of the film's equilibria with its two neighbouring solids. In rev-vdW-DF2's tests of this slab with Cl, CO and an adatom, a finer k-mesh than the energies' moved an energy of adsorption by up to 0.01 eV (0.9%), a wider cell (where the site was the same) by 0.01 eV (0.9%), and more held layers by 0.04 eV (2.9%), where the percentages are of those energies' mean size.", "method": "Plane-wave PAW DFT in our DFT code. rev-vdW-DF2 made the structures and vibrations, from starts that learned potentials proposed, and r²SCAN+rVV10, optB88-vdW and RPBE are single points on those structures. optB88-vdW is close kin to rev-vdW-DF2, so their agreement shows little, and RPBE has no dispersion, so it binds large fragments too weakly. A star marks what is adsorbed. Each fragment is alone in its cell on a clean face, where a film that grows is crowded and rough. Energies are electronic, with no zero-point energy unless they say so. The slab is Al60Ni30, with its lowest 50 atoms held, in a cell of 1.21 nm² by 25 Å, with a dipole correction. Its k-mesh is 2×2 shifted for structures and 3×3 for energies, which are extrapolated from a Gaussian smearing of 0.2 eV. Each energy had a search for lower electronic states. rev-vdW-DF2's also tested for a magnet, and the other methods have spin only where it found one. Wavenumbers are with the slab held still, so by the reduced mass the stretch of a bond to one of its atoms is too low, by up to about half where that atom is much the lighter. Reactants and products are each at their lowest found, and apart, from runs that aren't among those timed here. Atoms count as bonded within 1.22 times the sum of their covalent radii plus 0.1 Å, and hollows of different stacking aren't told apart.", "search": "The learned potential PET-MAD began 18 scans and 40 guesses with the bonds half made, and refined the lowest, which it also tried at 24 other places. Another learned potential climbed from 32 copies of the lowest tops. DFT tried 3 of the lowest paths, and a lower one may exist. Moves between sites and conformers are taken to be faster than the step. One calculator jumped between all these structures, which is the likely cause of any warning on its trajectory's energy.", "known_errors": ["Against 15 barriers of small molecules on Ru, Rh, Ir and NiAl, derived from measurements (three are those of functionals that match molecular beams, one of them RPBE), the mean absolute error was 0.41 eV (46% of the mean size) in rev-vdW-DF2, 0.50 (55%) in r²SCAN+rVV10, 0.35 (39%) in optB88-vdW and 0.16 (18%) in RPBE. On average rev-vdW-DF2 put the 7 from the gas 0.56 eV (77%) too low, the 5 splittings on the surface 0.29 eV (31%) too low and the 3 recombinations 0.28 eV (22%) too high. In rev-vdW-DF2, 29 differences between them of over 0.2 eV (0.87 on average) were 58% off, and 86% had the right sign. So rev-vdW-DF2 missed our pass mark (0.2 eV and 25%, with differences under 50% off and 85% right in sign). RPBE met it. Trends between faces are barely tested. No measured case had a halogen, a precursor or a large ligand, or was on Mo or a silicide.", "A random 162 steps were searched again on PET-MAD alone, about three times as hard and from another seed. In rev-vdW-DF2 its top was over 0.1 eV lower (about 14% of a typical barrier) in 24, and that much higher in 11. Only 10 of the lower ones were converged saddles that lead to the products, and those were at most 0.5 eV lower.", "As a test of the program alone, VASP made r²SCAN+rVV10 single points on the same structures for 1099 steps of smaller fragments without spin. Its barriers differed from our DFT code's by a mean 0.004 eV (0.6% of their mean size), and by at most 0.03."], "outcome": "The top is a saddle that was converged on DFT's forces, with a negative curvature along its mode. DFT relaxations from its two sides gave the structures before and after it. Those could stop at 0.05 eV/Å, so either may be a shelf and no true minimum.", "top_above_the_reactants_eV": {"rev-vdW-DF2": 1.41, "r²SCAN+rVV10": 1.46, "optB88-vdW": 1.33, "RPBE": 1.41, "range": "0.13 eV, 9% of their mean size (0.13 eV without RPBE)"}, "reaction_energy_eV": {"rev-vdW-DF2": -1.3, "r²SCAN+rVV10": -1.51, "optB88-vdW": -1.33, "RPBE": -1.32, "range": "0.21 eV, 15% of their mean size (0.21 eV without RPBE)", "signs": "agree"}, "rates": {"about": "By transition-state theory, at kT/h over the highest in free energy of the top and the two sides, with no tunnelling, diffusion or count of equivalent paths. Where two fragments meet, a constant is per site, and is to be multiplied by both coverages. The adsorbate's atoms vibrate harmonically on a rigid slab, with imaginary modes and those under 50 cm⁻¹ raised to that, which understates the entropy of what is loosely bound.", "°C": [200, 300, 400], "forward": {"rev-vdW-DF2_zero_point_change_to_the_top_eV": -0.11, "rev-vdW-DF2_prefactor_over_the_top_at_300_°C_per_s": "2.6e+13", "log10_rate_constant_per_s": {"rev-vdW-DF2": [-0.6, 2.0, 3.8], "r²SCAN+rVV10": [-1.1, 1.5, 3.4], "optB88-vdW": [0.3, 2.7, 4.4], "RPBE": [-0.6, 1.9, 3.7], "range": [1.4, 1.2, 1.0], "range_without_RPBE": [1.4, 1.2, 1.0]}}, "backward": {"rev-vdW-DF2_zero_point_change_to_the_top_eV": -0.04, "rev-vdW-DF2_prefactor_over_the_top_at_300_°C_per_s": "1.8e+13", "log10_rate_constant_per_s": {"rev-vdW-DF2": [-15.3, -10.2, -6.7], "r²SCAN+rVV10": [-18.0, -12.5, -8.6], "optB88-vdW": [-14.8, -9.8, -6.3], "RPBE": [-15.5, -10.4, -6.9], "range": [3.2, 2.7, 2.3], "range_without_RPBE": [3.2, 2.7, 2.3]}}}, "in_rev-vdW-DF2": {"apart": {"CHNH*": "C to 2 Al; N to 2 Al", "CH*": "C to 4 Al", "NH*": "N to 3 Al"}, "along_the_path": {"before": {"eV_against_the_top_on_the_structures_mesh": -1.41, "parting_C1–N3_Å": 1.5, "bonded": "C to 2 Al; N to 2 Al"}, "top": {"eV_against_the_top_on_the_structures_mesh": 0.0, "parting_C1–N3_Å": 2.43, "bonded": "C to 2 Al; N to 2 Al"}, "after": {"eV_against_the_top_on_the_structures_mesh": -1.58, "parting_C1–N3_Å": 3.25, "bonded": "C to 4 Al and 1 Ni; N to 3 Al"}}, "at_the_top": {"bonds_to_the_slab_Å": {"C1–Al(s)": [1.92, 1.94], "N3–Al(s)": [1.84, 1.87]}, "own_bonds_Å": {"C1–H2": 1.1, "N3–H4": 1.02}, "bader_charge_e": -2.77, "bader_charges_e": {"C1": -1.4, "H2": 0.03, "N3": -1.77, "H4": 0.37}, "work_function_eV": {"clean": 3.87, "with_it": 3.76}, "largest_move_of_a_slab_atom_Å": 0.33, "wavenumbers_cm-1": "389i 118 392 487 495 536 581 646 704 771 2984 3463", "structure_Å": "C1 0.00 0.00 1.24; H2 -0.11 0.30 2.29; N3 0.66 -2.34 1.29; H4 0.63 -2.16 2.29; Al(s) -1.49 -0.23 0.01; Al(s) 1.46 0.44 0.07; Al(s) 2.12 -2.41 0.12; Al(s) -0.57 -3.01 0.10"}}, "run_times": ["a search for a fragment's poses with the learned potential PET-MAD (94 atoms): 176 s on 16 vCPUs (AMD EPYC).", "a search for a step's saddles with the learned potential PET-MAD (94 atoms): 1,086 s on 16 vCPUs (AMD EPYC).", "rev-vdW-DF2 search for a saddle and its ends in our DFT code, with the learned potential PET-MAD choosing the steps, 2 runs (94 atoms): 791 to 1,225 s each on 16 vCPUs (Intel Xeon).", "rev-vdW-DF2 relaxation of a slab in our DFT code (90 atoms): 31 s on 16 vCPUs (AMD EPYC).", "rev-vdW-DF2 single point on a slab in our DFT code, with a search for lower electronic states, 3 runs (90 to 94 atoms): 43 to 650 s each on 16 vCPUs (AMD EPYC, Intel Xeon).", "r²SCAN+rVV10 single point on a slab in our DFT code, with a search for lower electronic states, 2 runs (90 to 94 atoms): 106 to 135 s each on 16 vCPUs (AMD EPYC).", "optB88-vdW single point on a slab in our DFT code, with a search for lower electronic states, 2 runs (90 to 94 atoms): 32 to 95 s each on 16 vCPUs (AMD EPYC, Intel Xeon).", "RPBE single point on a slab in our DFT code, with a search for lower electronic states, 2 runs (90 to 94 atoms): 36 to 42 s each on 16 vCPUs (AMD EPYC).", "searches for saddles and their ends with a learned potential, and not DFT (94 atoms): 18 s on one shared H100.", "rev-vdW-DF2 force constants of an adsorbate by finite differences in our DFT code (94 atoms): 355 s on 16 vCPUs (AMD EPYC)."]}